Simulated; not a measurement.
{"formula": "In2BiAs", "space_group": "I-42d", "property": "phonon-limited electrical resistivity", "method": {"name": "An attempt at harmonic phonons and their coupling to the electrons by linear response in r²SCAN, without spin–orbit coupling", "program": "dft", "known_error": "In our tests it gave 0.35 to 1.6 times the measured resistivities of 37 compounds, and typically 0.85 times."}, "notes": ["The run wasn't on the structure given, but on the one to which it relaxes again in r²SCAN without dispersion forces."], "caution": "The crystal's structure or ground state is in some doubt; see the notes after the results.", "structure": {"cell": {"a": 6.406, "c": 12.705}, "sites": [["In", "8d", 0.2818, 0.25, 0.125], ["Bi", "4a", 0, 0, 0], ["As", "4b", 0, 0, 0.5]], "relaxed_in": "r²SCAN+rVV10", "starting_structure": "a calculated one from the Alexandria database"}, "values": {"resistivity_300K_microohm_cm": null}, "ground_state": {"method": "r²SCAN+rVV10", "program": "dft", "energy_above_hull_meV_per_atom": 20, "magnetic_order": "none"}, "notes_on_the_results": {"notes": ["No value is given. On its mesh of k-points, and without spin–orbit coupling, r²SCAN gives it a gap of about 0.1 eV, so the linear response wasn't started. The crystal may be a semiconductor, or a semimetal whose small pockets that mesh misses.", "The remaining notes are on the crystal's structure and ground state.", "The ground state's bands, in r²SCAN+rVV10, touch or overlap only slightly, and that functional can close a real gap."]}, "run_times": {"this_property": ["r²SCAN single point, 2 runs (8 atoms): 6 s (147 k-points) and 8 s (32 k-points) on 4 vCPUs.", "r²SCAN relaxation (8 atoms, 75 k-points, 4 steps): 17 s on 4 vCPUs (Intel Xeon Platinum 8488C).", "Together these used 2.1 vCPU-minutes."]}}